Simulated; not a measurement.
{"formula": "NbCoB2", "space_group": "Pnma", "property": "orbital make-up of the electronic states", "method": {"name": "r²SCAN, with Löwdin's projections of the states", "program": "our DFT code", "known_error": "In our tests on 61 crystals, our DFT code and VASP agreed within 0.05 eV on a centre and 1 point on a share nine times in ten, but another choice of orbitals often changes a share by 10 to 60% of itself, and typically moves a centre by 0.1 eV, or by 0.3 for an early metal's d and 0.7 for a metal's p."}, "notes": ["Our DFT code projects the states on free atoms' orbitals, made orthogonal by Löwdin's method, and our own script averages over energy, so counts and shares are approximate.", "A shell's centre is the mean energy of the middle 80% of its filled states, over all its element's atoms, and its marks are the means around their 10% and 90% points. Its count includes its share of the bonds, so a formally empty shell has one too.", "Energies are from the Fermi level, and states are counted down to −12 eV, or −17 for Nb 4d and B 2p. A shell may have gaps between its marks, so its centre is a mean and needn't be a level. Weight in a distant band can pull a mark far out, and the centre too.", "Densities of states are of both spins, and are converged to about 5%, except beside narrow peaks and in dips. Those at the Fermi level are averaged over about 0.1 eV, so beside a steep edge they take in its tail.", "The rest of the states lies in shells that aren't named, such as most elements' outer s, or in no orbital, as between the atoms. Most metals' empty p shells aren't projected on, so their neighbours' counts and shares take in part of that weight.", "The remaining notes are on the crystal's structure and ground state.", "r²SCAN can give a metal moments that are too large, or that the real one lacks, and can choose the wrong order."], "structure": {"cell": {"a": 6.061, "b": 3.083, "c": 8.213}, "sites": [["Nb", "4c", 0.1328, 0.25, 0.1323], ["Co", "4c", 0.4956, 0.25, 0.8871], ["B", "4c", 0.168, 0.25, 0.8302], ["B", "4c", 0.2425, 0.25, 0.4226]], "relaxed_in": "r²SCAN", "starting_structure": "a measured one from the Crystallography Open Database"}, "values": {"filled_shells": {"Nb 4d": {"electrons_per_atom": 4.1, "centre_eV": -3.74, "lower_mark_eV": -8.2, "upper_mark_eV": -0.9}, "Co 3d": {"electrons_per_atom": 7.7, "centre_eV": -2.83, "lower_mark_eV": -5.3, "upper_mark_eV": -0.8}, "B 2p": {"electrons_per_atom": 2.6, "centre_eV": -5.0, "lower_mark_eV": -9.2, "upper_mark_eV": -2.0}}, "states_at_the_fermi_level_per_eV_per_atom": 0.37, "mean_states_per_eV_per_atom_in_ranges_from_the_fermi_level": {"−1.5 to 0 eV": 0.44, "−0.3 to 0 eV": 0.35, "0 to 0.3 eV": 0.41, "0 to 1.5 eV": 0.46}, "shares_at_the_fermi_level_percent": {"Co 3d": 50, "Nb 4d": 35, "B 2p": 12, "the rest": 3}, "states_at_the_fermi_level_per_eV_per_atom_of_its_element": {"Nb 4d": 0.51, "Co 3d": 0.73, "B 2p": 0.092}}, "ground_state": {"method": "r²SCAN", "program": "our DFT code", "energy_above_hull_meV_per_atom": 0, "magnetic_order": "antiferromagnetic"}, "notes_on_the_results": {"notes": ["Within 1.5 eV of the Fermi level the density of states, per eV and atom and averaged over about 0.1 eV, is highest (0.66) at +0.50 eV. Within 1.5 eV of the Fermi level it is lowest (0.30) at +1.10 eV."]}, "run_times": {"this_property": ["Our DFT code, r²SCAN single point with density of states (16 atoms, 360 k-points, 1,848-point k-mesh for the density of states, spin-polarised): 1.7 min on 16 vCPUs (AMD EPYC)."]}}